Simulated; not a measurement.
{"formula": "Bi2In3O8", "space_group": "C2/m", "property": "orbital make-up of the electronic states", "method": {"name": "r²SCAN, with Löwdin's projections of the states", "program": "our DFT code", "known_error": "In our tests on 61 crystals, our DFT code and VASP agreed within 0.05 eV on a centre and 1 point on a share nine times in ten, but another choice of orbitals often changes a share by 10 to 60% of itself, and typically moves a centre by 0.1 eV, or by 0.3 for an early metal's d and 0.7 for a metal's p."}, "notes": ["Our DFT code projects the states on free atoms' orbitals, made orthogonal by Löwdin's method, and our own script averages over energy, so counts and shares are approximate.", "A shell's centre is the mean energy of the middle 80% of its filled states, over all its element's atoms, and its marks are the means around their 10% and 90% points. Its count includes its share of the bonds, so a formally empty shell has one too.", "What a shell has below the lowest energy that is counted, as in the 2s bands of N, O and F, is left out, so its count can be short.", "Energies are from the Fermi level, and states are counted down to −12 eV, or −17 for Bi 6s and In 5s. A shell may have gaps between its marks, so its centre is a mean and needn't be a level. Weight in a distant band can pull a mark far out, and the centre too.", "Densities of states are of both spins, and are converged to about 5%, except beside narrow peaks and in dips. Those at the Fermi level are averaged over about 0.1 eV, so beside a steep edge they take in its tail.", "The rest of the states lies in shells that aren't named, such as most elements' outer s, or in no orbital, as between the atoms.", "These states are calculated without spin–orbit coupling, which would split Bi 6p and In 5p.", "The remaining notes are on the crystal's structure and ground state.", "Without a U, r²SCAN can turn an insulating oxide or halide with moments into a metal.", "r²SCAN can give a metal moments that are too large, or that the real one lacks, and can choose the wrong order."], "caution": "The crystal's structure or ground state is in some doubt; see the notes after the results.", "values": {"filled_shells": {"Bi 6s": {"electrons_per_atom": 1.7, "centre_eV": -8.51, "lower_mark_eV": -10.2, "upper_mark_eV": -0.7}, "Bi 6p": {"electrons_per_atom": 1.2, "centre_eV": -3.88, "lower_mark_eV": -5.4, "upper_mark_eV": -2.2}, "In 5s": {"electrons_per_atom": 0.5, "centre_eV": -5.17, "lower_mark_eV": -6.0, "upper_mark_eV": -3.6}, "In 5p": {"electrons_per_atom": 0.7, "centre_eV": -3.53, "lower_mark_eV": -5.1, "upper_mark_eV": -1.9}, "O 2p": {"electrons_per_atom": 4.9, "centre_eV": -2.62, "lower_mark_eV": -5.1, "upper_mark_eV": -1.0}}, "states_at_the_fermi_level_per_eV_per_atom": 0.33, "mean_states_per_eV_per_atom_in_ranges_from_the_fermi_level": {"−1.5 to 0 eV": 0.59, "−0.3 to 0 eV": 0.39, "0 to 0.3 eV": 0.23, "0 to 1.5 eV": 0.052}, "shares_at_the_fermi_level_percent": {"O 2p": 74, "Bi 6s": 19, "Bi 6p": 2, "In 5p": 1, "the rest": 3}, "states_at_the_fermi_level_per_eV_per_atom_of_its_element": {"Bi 6s": 0.41, "Bi 6p": 0.036, "In 5s": 0.006, "In 5p": 0.017, "O 2p": 0.39}}, "structure": {"cell": {"a": 11.556, "b": 6.495, "c": 5.45, "beta": 112.24}, "sites": [["Bi", "4i", 0.2865, 0, 0.835], ["In", "2a", 0, 0, 0], ["In", "4h", 0, 0.259, 0.5], ["O", "4i", 0.1056, 0, 0.4276], ["O", "4i", 0.396, 0, 0.5878], ["O", "8j", 0.1193, 0.2273, 0.9176]], "relaxed_in": "r²SCAN", "starting_structure": "a calculated one from the Alexandria database"}, "ground_state": {"method": "r²SCAN", "program": "our DFT code", "energy_above_hull_meV_per_atom": 101, "magnetic_order": "ferromagnetic", "kind_of_order_is_decided_in_this_method": false}, "notes_on_the_results": {"notes": ["Within 1.5 eV of the Fermi level the density of states, per eV and atom and averaged over about 0.1 eV, is highest (1.45) at −1.30 eV. It stays above half of that from −2.33 to −0.98 eV, which reaches beyond those 1.5 eV. Within 1.5 eV of the Fermi level it is lowest (0.000) at the upper end of that range.", "The remaining notes are on the crystal's structure and ground state.", "The magnetic order is undecided, since no order with opposed spins was tried.", "By the formula's charges, its Bi has a partly filled s shell, so in the real crystal those ions may split into two valences, and have no moments. In our tests the lowest forms of BaBiO₃, SrBiO₃ and BiO₂ had two Bi sites and no moments."]}, "run_times": {"this_property": ["Our DFT code, r²SCAN single point with density of states, 2 runs (13 atoms, 1,872-point k-mesh for the density of states, spin-polarised): 2.2 min (7×7×7 k-mesh) and 2.8 min (1,100 k-points) on 16 vCPUs (AMD EPYC)."]}}